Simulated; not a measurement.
{"formula": "GdRh", "space_group": "Pm-3m", "property": "relaxed structure and ground state", "method": {"name": "B3LYP", "program": "dft", "in_general": "The crystal is relaxed with density functional theory in a plane-wave PAW code, using B3LYP, a hybrid functional that was fitted to molecules, with a fifth of exact exchange, with spin. DFT starts from a learned potential's guess (PET-MAD or PET-OMat) where that lies near the starting structure, and from the starting structure too where the guess goes far. A few collinear magnetic orders are tried wherever a moment survives, and the relaxation keeps the starting symmetry unless such an order lowers it. All this is at 0 K, for perfectly ordered crystals, without zero-point energy, spin–orbit coupling, a Hubbard U or long-range dispersion forces. Here r²SCAN relaxes each crystal first and searches its magnetic orders. B3LYP then relaxes it again on a coarser k-mesh, and its energy is corrected to the usual mesh by the change that r²SCAN shows between the two. In HSE06, where we tested it, that leaves an error of about 2 meV per atom in an insulator, and up to 20 in a metal. Where both functionals give a crystal no moments and a gap of over 0.15 eV, and r²SCAN shows that the coarser mesh displaces its structure, that is corrected in the same way.", "caveats": ["In a magnetic alloy or element, B3LYP has several states of the d orbitals, and one of lower symmetry may lie below this one. In our tests in HSE06 one did in four of eight such metals, by 0.04 to 0.21 eV per atom. Opposed spins can themselves lower the symmetry and reach such a state, so the difference between the two orders may be off by as much."]}, "notes": ["In a magnetic alloy or element, B3LYP has several states of the d orbitals, and one of lower symmetry may lie below this one. In our tests in HSE06 one did in four of eight such metals, by 0.04 to 0.21 eV per atom. Opposed spins can themselves lower the symmetry and reach such a state, so the difference between the two orders may be off by as much.", "B3LYP began from r²SCAN's result, and ran on a coarser k-mesh. Its energy is corrected to the usual mesh by the change that r²SCAN shows between the two, which in a metal leaves it uncertain by 5 to 20 meV per atom."], "values": {"volume_Å3_per_atom": 21.46, "density_g_per_cm3": 10.06, "formation_energy_eV_per_atom": -1.033, "band_gap_eV": 0.0, "magnetic_order": "ferromagnetic", "net_spin_moment_μB_per_formula_unit": 6.87, "largest_atomic_spin_moment_μB": 7.1}, "structure": {"cell": {"a": 3.501}, "sites": [["Gd", "1a", 0, 0, 0], ["Rh", "1b", 0.5, 0.5, 0.5]], "relaxed_in": "B3LYP", "starting_structure": "a measured one from the Crystallography Open Database", "before_relaxation": {"space_group": "Pm-3m", "cell": {"a": 3.435}, "sites": [["Gd", "1a", 0, 0, 0], ["Rh", "1b", 0.5, 0.5, 0.5]]}}, "measured": ["Measured at an unlisted temperature: a = 3.435 Å (Zeitschrift für Metallkunde 64, 197, 1973; COD 1523669). The relaxed volume is 5.9% larger."], "notes_on_the_results": {"notes": ["Relaxed GdRh: space group Pm-3m, 2 atoms in the primitive cell, 21.46 Å³ per atom, 10.06 g/cm³", "Neighbours: Gd has 8 Rh at 3.03 Å and 6 Gd at 3.50 Å. Rh has 8 Gd at 3.03 Å and 6 Rh at 3.50 Å.", "Formation energy: −1.033 eV per atom, from ferromagnetic hcp Gd (space group P6_3/mmc) and fcc Rh (space group Fm-3m).", "Magnetism: ferromagnetic, with a net moment of 6.87 μB per formula unit (μ₀M = 1.865 T). The moments within atomic spheres, whose radii are about 0.4 of each atom's shortest bond and so grow with it, are Gd 7.10, Rh −0.43 μB. The opposed moments on Rh are too small to count in the order's name, and over 0.5 μB they would make it ferrimagnetic. r²SCAN searched the magnetic orders from ten collinear starts, and its best with opposed spins was then relaxed in B3LYP too. In B3LYP that lies 9.9 meV per Gd above parallel spins, give or take 40 on these k-meshes, which is too little to rank them. In r²SCAN itself, the best order with opposed spins lies 12.2 meV per Gd above parallel spins.", "r²SCAN had relaxed the crystal to 20.48 Å³ per atom.", "Band gap (B3LYP): none, so it is a metal."]}, "run_times": {"this_calculation": ["r²SCAN single point, 16 runs (spin-polarised): from 3 s (2 atoms, 256 k-points) to 83 s (8 atoms, 432 k-points, light settings) on 4 vCPUs (AMD EPYC), summing to 7.0 min.", "r²SCAN single point (8 atoms, 432 k-points, spin-polarised, light settings): 44 s on 16 vCPUs (Intel Xeon).", "r²SCAN relaxation, 2 runs (2 atoms, spin-polarised): 17 s (2,000 k-points, 4 steps) and 22 s (5,324 k-points, 2 steps) on 4 vCPUs (AMD EPYC).", "r²SCAN relaxation (4 atoms, 2,662 k-points, spin-polarised, 6 steps): 56 s on 16 vCPUs (AMD EPYC).", "B3LYP single point, 4 runs (spin-polarised): from 56 s to 2.8 min (both of those: 2 atoms, 1,024 k-points) on 16 vCPUs, summing to 8.4 min.", "PBEsol+U single point, 4 runs (spin-polarised): from 2 s (2 atoms, 54 k-points) to 3 s (4 atoms, 45 k-points) on 4 vCPUs (AMD EPYC), summing to 9 s.", "PBEsol+U search for the lowest filling of the orbitals, 2 runs (spin-polarised, light settings): 1 s (2 atoms, 54 k-points) and 2 s (4 atoms, 45 k-points) on 4 vCPUs (AMD EPYC).", "B3LYP relaxation, 2 runs (spin-polarised): 6.2 min (2 atoms, 1,024 k-points, 5 steps) and 13 min (4 atoms, 512 k-points, 6 steps) on 16 vCPUs (AMD EPYC).", "Together these used 8.4 vCPU-hours."]}}